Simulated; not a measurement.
{"formula": "La8CoPdPt2", "space_group": "P2/m", "property": "relaxed structure and formation energy", "method": {"name": "r²SCAN", "program": "dft", "known_error": "On magnetic metals in our tests, it missed measured formation enthalpies by 0.08 eV per atom and volumes by 2% on average. Its competing phases and elements may have used any of our builds. Put on one zero, their energies agreed within 0.13 meV per atom in nine of ten, but about one magnetic run in fifty ended in another state."}, "notes": ["A learned potential took the relaxation's first steps, and DFT finished it. No distortion of lower symmetry was looked for, except any that an order of spins or orbitals brings, so the crystal may be unstable against one.", "The values with spin–orbit coupling rest on a further run, with no atom moved and the spins started along c. All the others leave it out.", "The hull is built from a list of measured and predicted phases of these elements, in the same method. Most of those were relaxed by a learned potential and then loosely by DFT, which in a few left the potential's cell as it was.", "In our tests the cohesive energies of 22 transition metals missed by 0.4 eV per atom on average, and a compound carries its elements' errors in proportion.", "The states at the Fermi level are averaged over about 0.1 eV.", "A label such as La1 counts that element's sites, in the structure's order.", "Our list of phases has no other structure of this formula, so none was compared.", "r²SCAN puts the magnetic metals Cr, Fe and Co too low in energy beside many of their compounds, so one that has been made can seem unstable, most of all where that element is among its competing phases. In our tests, the formation energies of CoSb, Co₂P, Zr₂Co, HfCo₂, FeGe, FeSi and Cr₃Si lay about 0.1 to 0.2 eV per atom above measured ones, but those of Pt's alloys with Cr or Fe (CrPt₃, FePt, FePt₃ and Fe₃Pt) lay about as far below."], "caution": "Some of these results are doubtful; see the notes after them.", "structure": {"cell": {"a": 6.245, "b": 8.875, "c": 6.97, "beta": 89.65}, "sites": [["La", "2m", 0.3801, 0, 0.7487], ["La", "2n", 0.4009, 0.5, 0.7486], ["La", "4o", 0.109, 0.232, 0.2354], ["Co", "1a", 0, 0, 0], ["Pd", "1b", 0, 0.5, 0], ["Pt", "2l", 0.5, 0.2504, 0.5]], "relaxed_in": "r²SCAN", "before_relaxation": {"source": "a calculated one from the Alexandria database", "space_group": "P2/m", "cell": {"a": 6.729, "b": 8.549, "c": 6.936, "beta": 90.04}, "sites": [["La", "2m", 0.3478, 0, 0.7481], ["La", "2n", 0.3681, 0.5, 0.7491], ["La", "4o", 0.1394, 0.2309, 0.2354], ["Co", "1a", 0, 0, 0], ["Pd", "1b", 0, 0.5, 0], ["Pt", "2l", 0.5, 0.2496, 0.5]]}}, "values": {"formation_energy_eV_per_atom": -0.526, "energy_above_hull_meV_per_atom": 102, "cohesive_energy_eV_per_atom": 4.83, "band_gap_eV": 0.0, "states_at_fermi_level_per_eV_per_atom": 0.72, "unenhanced_sommerfeld_coefficient_mJ_per_K2_per_mol_of_atoms": 1.7, "density_g_per_cm3": 7.17, "volume_Å3_per_atom": 32.19, "magnetic_order": "ferromagnetic", "kind_of_order_is_decided_in_this_method": false, "net_moment_μB_per_formula_unit": 0.64, "formation_energy_with_spin_orbit_eV_per_atom": -0.519, "band_gap_with_spin_orbit_eV": 0.0, "states_at_fermi_level_with_spin_orbit_per_eV_per_atom": 0.69, "dimensions_of_bonding": 3, "is_polar": false, "nearest_neighbours_Å": {"La–Co": 2.72, "La–Pt": 2.88, "La–Pd": 2.97}, "neighbours": {"La1": "2 Pt at 2.91 Å, 1 Co at 2.94 Å and 6 La at 3.68 to 3.82 Å", "La2": "2 Pt at 2.88 Å, 1 Pd at 3.05 Å and 6 La at 3.67 to 3.97 Å", "La3": "1 Co at 2.72 Å, 1 Pd at 2.97 Å, 1 Pt at 3.07 Å and 6 La at 3.56 to 3.97 Å", "Co": "6 La (4 at 2.72 and 2 at 2.94 Å) [octahedron, angles 81 to 99°]", "Pd": "6 La (4 at 2.97 and 2 at 3.05 Å) [octahedron, angles 74 to 106°]", "Pt": "6 La (2 at 2.88, 2 at 2.91 and 2 at 3.07 Å) [octahedron, angles 79 to 103°]"}, "lowest_mixture_of_other_formulas": [{"formula": "La7Pt3", "space_group": "P6_3mc", "share_of_atoms": 0.556, "formation_energy_eV_per_atom": -0.844, "structure_is_from": "the Materials Project"}, {"formula": "La7Pd3", "space_group": "P6_3mc", "share_of_atoms": 0.278, "formation_energy_eV_per_atom": -0.534, "structure_is_from": "the Materials Project"}, {"formula": "LaCo", "space_group": "P6_3/mmc", "share_of_atoms": 0.167, "formation_energy_eV_per_atom": -0.07, "structure_is_from": "our own calculations"}], "energy_above_that_mixture_meV_per_atom": 102}, "notes_on_the_results": {"notes": ["The formation energy is relative to double hcp La, ferromagnetic fcc Co (lower in r²SCAN than its usual form), fcc Pd (ferromagnetic in r²SCAN, unlike the real metal; the moments lower that metal by about 10 meV per Pd atom) and fcc Pt.", "The magnetic order is undecided, since a rougher run with opposed spins, which are slight within the atomic spheres, ended near or below parallel spins and wasn't followed up. DFT often gives a metal weak moments that the real one lacks, so this one's may not be real."]}, "run_times": {"relaxation_and_ground_state": ["The learned potential PET-OMat, first guess at the structure, which DFT may not use (12 atoms): 9 s on 4 vCPUs (AMD EPYC).", "r²SCAN single point, 2 runs (12 atoms): 31 s (120 k-points, light settings) and 83 s (24 k-points, spin-polarised) on 4 vCPUs (Intel Xeon).", "r²SCAN single point, 22 runs: from 16 s (12 atoms, 224 k-points) to 2.2 min (24 atoms, 72 k-points, spin-polarised, light settings) on 16 vCPUs, summing to 20 min.", "r²SCAN relaxation (12 atoms, 96 k-points, spin-polarised, 8 steps): 92 s on 16 vCPUs (AMD EPYC).", "r²SCAN single point with band energies (12 atoms, 224 k-points, bands at 204 k-points, spin-polarised): 2.1 min on 16 vCPUs (AMD EPYC).", "r²SCAN single point with density of states (12 atoms, 48 k-points, 384-point k-mesh for the density of states, spin-polarised): 31 s on 16 vCPUs (AMD EPYC).", "r²SCAN+SOC single point with density of states (12 atoms, 48 k-points, 384-point k-mesh for the density of states): 2.9 min on 16 vCPUs (AMD EPYC).", "Together these used 7.4 vCPU-hours."]}}